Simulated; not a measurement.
{"formula": "UNi2Sn", "space_group": "Fm-3m", "property": "orbital make-up of the electronic states", "method": {"name": "r²SCAN, with Löwdin's projections of the states", "program": "our DFT code", "known_error": "In our tests on 61 crystals, our DFT code and VASP agreed within 0.05 eV on a centre and 1 point on a share nine times in ten, but another choice of orbitals often changes a share by 10 to 60% of itself, and typically moves a centre by 0.1 eV, or by 0.3 for an early metal's d and 0.7 for a metal's p."}, "notes": ["Our DFT code projects the states on free atoms' orbitals, made orthogonal by Löwdin's method, and our own script averages over energy, so counts and shares are approximate.", "A shell's centre is the mean energy of the middle 80% of its filled states, over all its element's atoms, and its marks are the means around their 10% and 90% points. Its count includes its share of the bonds, so a formally empty shell has one too.", "Energies are from the Fermi level, and states are counted down to −12 eV, or −17 for U 6d, Sn 5s and Sn 5p. A shell may have gaps between its marks, so its centre is a mean and needn't be a level. Weight in a distant band can pull a mark far out, and the centre too.", "In reality the 5f states of U are much changed by spin–orbit coupling and by correlation, which are left out, so their figures are only a rough guide.", "Densities of states are of both spins, and are converged to about 5%, except beside narrow peaks and in dips. Those at the Fermi level are averaged over about 0.1 eV, so beside a steep edge they take in its tail.", "The rest of the states lies in shells that aren't named, such as most elements' outer s, or in no orbital, as between the atoms. Most metals' empty p shells aren't projected on, so their neighbours' counts and shares take in part of that weight.", "The d shell of U is wide enough to take in part of the neighbours' states, so its weight in the filled states and at the Fermi level can be too high.", "These states are calculated without spin–orbit coupling, which would split Sn 5p.", "The remaining notes are on the crystal's structure and ground state.", "A partly filled 5f shell has several states in r²SCAN, and a calculation can end in one that is up to 0.1 eV per atom above the lowest, with another gap and another ranking of the magnetic orders. In our tests, r²SCAN's volumes for metals with moments on uranium ran from 4% too small to 7% too large.", "DFT can miss strong correlation in the 5f bands of uranium, so the real states at the Fermi level may be quite different.", "r²SCAN can give a metal moments that are too large, or that the real one lacks, and can choose the wrong order."], "caution": "The crystal's structure or ground state is in some doubt; see the notes after the results.", "structure": {"cell": {"a": 6.486}, "sites": [["U", "4a", 0, 0, 0], ["Ni", "8c", 0.25, 0.25, 0.25], ["Sn", "4b", 0.5, 0.5, 0.5]], "relaxed_in": "r²SCAN", "starting_structure": "a measured one from the Crystallography Open Database"}, "values": {"filled_shells": {"U 6d": {"electrons_per_atom": 3.3, "centre_eV": -3.07, "lower_mark_eV": -6.8, "upper_mark_eV": -0.7}, "U 5f": {"electrons_per_atom": 2.9, "centre_eV": -0.87, "lower_mark_eV": -2.5, "upper_mark_eV": -0.1}, "Ni 3d": {"electrons_per_atom": 8.8, "centre_eV": -1.89, "lower_mark_eV": -3.0, "upper_mark_eV": -0.7}, "Sn 5s": {"electrons_per_atom": 1.2, "centre_eV": -8.05, "lower_mark_eV": -9.0, "upper_mark_eV": -4.1}, "Sn 5p": {"electrons_per_atom": 2.7, "centre_eV": -3.22, "lower_mark_eV": -5.0, "upper_mark_eV": -0.5}}, "states_at_the_fermi_level_per_eV_per_atom": 1.26, "mean_states_per_eV_per_atom_in_ranges_from_the_fermi_level": {"−1.5 to 0 eV": 1.34, "−0.3 to 0 eV": 1.23, "0 to 0.3 eV": 0.91, "0 to 1.5 eV": 1.03}, "shares_at_the_fermi_level_percent": {"U 5f": 48, "Ni 3d": 31, "U 6d": 9, "Sn 5p": 9, "the rest": 2}, "states_at_the_fermi_level_per_eV_per_atom_of_its_element": {"U 6d": 0.47, "U 5f": 2.42, "Ni 3d": 0.79, "Sn 5s": 0.006, "Sn 5p": 0.44}}, "ground_state": {"method": "r²SCAN", "program": "our DFT code", "energy_above_hull_meV_per_atom": 49, "magnetic_order": "antiferromagnetic"}, "notes_on_the_results": {"notes": ["Within 1.5 eV of the Fermi level the density of states, per eV and atom and averaged over about 0.1 eV, is highest (2.98) at the lower end of that range. Within 1.5 eV of the Fermi level it is lowest (0.42) at −1.10 eV.", "The remaining notes are on the crystal's structure and ground state.", "The ground state's moments on uranium are the spins alone, without the orbital moments that spin–orbit coupling brings. The real moments on uranium, and their order, may be quite different, and in many such metals they vanish.", "In its magnetic order, a distortion strains the crystal by up to 1.4%, which is averaged out in the structure that is given."]}, "run_times": {"this_property": ["Our DFT code, r²SCAN single point with density of states (8 atoms, 384 k-points, 2,250-point k-mesh for the density of states, spin-polarised): 24 s on 16 vCPUs (AMD EPYC)."]}}